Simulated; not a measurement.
{"formula": "LaMoO4Br", "space_group": "Pc", "property": "second-order optical susceptibility", "method": {"name": "r²SCAN perturbation theory to third order, for the electrons at low frequency with the ions held", "program": "The DFT code, with our own scripts for the figures over directions", "known_error": "In our tests on 17 crystals with gaps over 1.5 eV in r²SCAN, a main entry was typically 15% from the one measured with infrared light and at worst 3 times it, in NaNO₂, and small entries were far rougher."}, "notes": ["The response has local fields but no excitons, and keeps r²SCAN's own gap, which is about 2.3 eV on its k-mesh, though a mesh can miss the band edges.", "d is half of χ⁽²⁾, in Voigt's notation with x, y and z along a, b and c. Symmetry, and Kleinman's at low frequency, gives the entries that aren't listed, and all change sign in the inverted crystal.", "A powder's d is Kurtz and Perry's root mean square over orientations, which ignores phase matching. The largest d is a size, without its sign.", "The remaining notes are on the crystal's structure and ground state.", "The gap in r²SCAN is typically 20 to 30% too narrow, by our tests."], "values": {"powder_d_pm_per_V": 1.12, "largest_d_with_pump_and_harmonic_polarised_alike_pm_per_V": 1.51, "light_polarised_for_that_d": "along c", "d_pm_per_V": {"d33": 1.5, "d32": -1.41, "d31": -0.82, "d11": 0.11, "d12": 0.1, "d13": 0.03}, "refractive_indices_for_light_polarised": {"along c": 2.073, "along a": 2.098, "along b": 2.109}, "miller_ratio_pm_per_V": 0.029}, "structure": {"cell": {"a": 9.854, "b": 5.863, "c": 8.11, "beta": 90.06}, "sites": [["La", "2a", 0, 0.0457, 0], ["La", "2a", 0.4366, 0.4533, 0.2489], ["Mo", "2a", 0.5788, 0.0029, 0.0353], ["Mo", "2a", 0.8578, 0.4933, 0.7851], ["O", "2a", 0.4915, 0.2673, 0.52], ["O", "2a", 0.4952, 0.261, 0.9701], ["O", "2a", 0.5677, 0.0612, 0.2484], ["O", "2a", 0.6839, 0.491, 0.7425], ["O", "2a", 0.7527, 0.0147, 0.4951], ["O", "2a", 0.8683, 0.4372, 0.9985], ["O", "2a", 0.9411, 0.2327, 0.2703], ["O", "2a", 0.9456, 0.239, 0.7211], ["Br", "2a", 0.1903, 0.4985, 0.9974], ["Br", "2a", 0.2462, 0.0009, 0.2475]], "relaxed_in": "r²SCAN", "starting_structure": "a calculated one from the Materials Project"}, "ground_state": {"method": "r²SCAN", "program": "dft", "energy_above_hull_meV_per_atom": 0, "magnetic_order": "none"}, "notes_on_the_results": {"notes": ["Miller's ratio is the powder's d over the cube of the mean linear susceptibility. The run bounds its own numerical error at 0.01 pm/V in an entry of d."]}, "run_times": {"this_property": ["r²SCAN DFPT Raman tensors and χ⁽²⁾ with their ground state (28 atoms, 36 k-points, further k-points of its own for the field's response): 2.4 min on 16 vCPUs (Intel Xeon)."]}}